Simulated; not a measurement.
{"formula": "In2O3", "space_group": "Ia-3", "property": "point defect", "of": {"defect": "Ru on In's site", "site": ["In", "8a", 0, 0, 0]}, "method": {"name": "r²SCAN supercell at one k-point, searched from several starting structures in PBEsol, corrected for its size, and set against HSE06's band edges, with the energies of the states that are stable or nearly so from a larger supercell of 160 atoms", "program": "VASP 6.6.1, with our DFT code for the band edges and the permittivity, and pydefect 0.10.1 for the correction", "known_error": "Twenty-nine levels of Ti to Cu, nearly all in tetrahedral semiconductors, were 0.2 eV from measured ones on average, but both in gaps of over 3.5 eV were 0.8 too high; formation energies were 0.5 eV off for Schottky and Frenkel pairs, nearly all in halides, and a like calculation of neutral oxygen vacancies was 0.8 eV off; those tests had no larger supercell and no 4d or 5d guest."}, "notes": ["The remaining notes are on the crystal's structure and ground state.", "The gap of an oxide of Zn, Cd, In or tetravalent Sn in r²SCAN is often half the real one."], "caution": "Some of these results are doubtful; see the notes after them.", "structure": {"cell": {"a": 10.158}, "sites": [["In", "8a", 0, 0, 0], ["In", "24d", 0.2839, 0, 0.25], ["O", "48e", 0.0954, 0.1402, 0.6321]], "relaxed_in": "r²SCAN", "starting_structure": "a measured one from the Crystallography Open Database"}, "values": {"host_band_gap_eV": 2.6, "stable_charges": [2, 1, 0], "further_charges_may_be_stable": true, "transition_levels": [{"charges": "+2/+1", "above_valence_band_eV": 1.66, "below_conduction_band_eV": 0.94}, {"charges": "+1/0", "above_valence_band_eV": null, "below_conduction_band_eV": null}], "formation_energy_with_fermi_level_at_valence_band_top_eV": {"+3": -2.82, "+2": -3.52, "+1": -1.87, "0": null}, "formation_energy_with_fermi_level_in_mid_gap_eV": -0.93, "growth_for_these_energies": {"favours_the_defect": "most", "chemical_potentials_from_elements_at_0_K_eV": {"Ru": 0.0, "In": -1.94}, "in_equilibrium_with": ["elemental Ru", "solid RuO₂ from the Materials Project"]}, "unpaired_electrons": {"+2": 3, "+1": 2}, "capture_of_a_carrier": {"charge_before": 1, "captures": "hole", "zero_phonon_line_eV": 1.66, "relaxation_energy_eV": 0.54, "mean_phonon_energy_meV": 64, "huang_rhys_factor": 8.5, "classical_barrier_to_nonradiative_capture_eV": 0.57, "emission_peak_if_radiative_eV": 1.11, "emission_width_at_300_K_eV": 0.48}}, "ground_state": {"method": "r²SCAN", "program": "our DFT code", "energy_above_hull_meV_per_atom": 0, "magnetic_order": "none"}, "notes_on_the_results": {"notes": ["Charges from +3 to −3 were calculated, in a supercell of 80 atoms whose images lie 10.2 Å apart. There, at one mean-value k-point, away from Γ, VASP relaxed 68 defect structures with PBEsol, and then, with r²SCAN, the best at each charge that the defect held. A relaxation stops, often at its first step in the second functional, once it is predicted to gain under 4 meV more in the first or 8 meV in the second, and that gain is counted. One that runs out of steps may have up to 50 meV left. The size correction (after Kumagai and Oba) uses a static permittivity of 10.5. Each of two sites of In had its own search through the charges. The numbers here are for the site In1, on which the defect costs least in PBEsol at a charge of −1.", "Aligned by the mean electrostatic potential, HSE06's valence-band top lies 0.72 eV below r²SCAN's, and its conduction-band bottom 0.21 eV above r²SCAN's, whose gap is 1.66 eV with the supercell's settings. Unless it is said below, a deep level stays put while those edges move, so its depth changes by that edge's shift.", "With r²SCAN, VASP also relaxed the states that are stable or nearly so in a larger supercell, of 160 atoms whose images lie 14.4 Å apart, and corrected them likewise. That changed their energies by −0.05 eV at +2, −0.02 eV at +1 and −0.02 eV at 0. The results include those changes, while the structures, the relaxation that follows a capture and any other state's energy are the first cell's. Counting from the valence-band top, the first cell alone gave (+2/+1) at 1.62 eV; (+1/0) not settled.", "The level (+1/0) isn't given: a further electron may well be held like the one before it, but this method can't show how deeply. It isn't known whether the defect can turn negative.", "At a charge of +1, with two unpaired electrons and 85% of the atoms' spin on one Ru, it has 6 O at 2.03 Å, where In had 6 O at 2.18 Å. At a charge of +2, with three unpaired electrons and 75% of the atoms' spin on one Ru, it has 6 O at 1.98 Å, where In had 6 O at 2.18 Å.", "At a charge of +1 the defect can capture a hole from the valence-band top, which frees 1.66 eV. The atoms then move, by 1.2 amu^½ Å in mass-weighted distance, and give 0.54 eV to phonons, so the emission peaks at 1.11 eV. Of that relaxation, 0.27 eV is the correction for the cell's size, mostly for the ions' polarisation beyond it. The motion and its forces are only those within the cell. By the forces that set off that motion, the phonons' mean energy is 64 meV, and so the Huang–Rhys factor is 8.5. That makes the band 0.44 eV wide at half its height in the cold, and 0.48 eV at 300 K. The two states' parabolas cross 0.57 eV up, which is the classical barrier to capture without light. Any error in HSE06's gap passes into these energies. Stiff modes rule the phonons' mean energy, so the Huang–Rhys factor is a lower bound. This isn't the light of a transition within Ru's own d or f shells, which wasn't calculated. The hole is taken from its band's edge, though by this method it first traps itself in this crystal, by 0.34 eV, which would lower the zero-phonon line by as much. In our tests in GaN, this method's emission peaks were 0.15 to 0.9 eV too low.", "Where Ru has a partly filled d or f shell, its levels are less sure, since r²SCAN misplaces such a shell. At a charge of −1 a state with two unpaired electrons lay lowest in PBEsol, but had some of its charge in a band. So the one that was kept, with no unpaired electrons, may be an excited state, and that charge more stable than it seems.", "The levels on the other site are only for information, and are from r²SCAN's energies in the first supercell, counted from HSE06's valence-band top. On In2 it costs 0.24 eV more in mid-gap, and has (+3/+2) at 0.48 eV; (+2/+1) at 1.70 eV; (+1/0) not settled. So a lower state on another site may have been missed.", "These further numbers aren't settled. By r²SCAN's own states, at +3, +2, +1, 0, −1 and −3, (+1/0) lies 0.06 eV inside the conduction band.", "These numbers aren't settled, and are only for information. With the Fermi level at the valence-band top, the formation energy came out at 0.70 eV or less at a charge of 0. A bound isn't a run's energy, but that of the next charge with a weakly bound carrier added.", "With the Fermi level at the valence-band top, the formation energy is 4.39 eV at a charge of −1 and 12.32 eV at −3. By these runs those charges are never stable, and in a larger cell the defect may not keep them.", "O₂ is taken as no richer than at 1000 K and 1 bar, and all else is at 0 K. With the Fermi level less than 1.87 eV above the valence-band top its energy is below zero, so it would form until it had pushed the Fermi level back.", "At a charge of +3, where it isn't stable, the last carriers may be the band's own, which only so small a cell holds near the defect. Each charge's spin was chosen at a k-point that splits degenerate levels, and in PBEsol unless another came close there, so a higher one may be the true one. Only the nearest neighbours are listed, so longer bonds may be left out. An element's sites are numbered in the order in which the structure lists them. HSE06 often makes so wide a gap too narrow, by a few tenths of an eV or, in the widest, by over 2 eV, so levels may lie further from one edge or both than is given, and one just inside the true gap may be missed. The edges' error also passes into the formation energies of charged states, and of those with a shallow or localised carrier.", "The functionals r²SCAN and HSE06 agree that this defect can turn positive (a donor level), and that it is stable at a charge of +2, +1 and 0. A level counts here however deep it is, and needn't dope the crystal. Further charges may be stable in r²SCAN. The one level that can be compared is (+2/+1): r²SCAN and HSE06 put it 64% and 47% of the way up their gaps, and differ by 17% of the gap. Levels that aren't settled in r²SCAN are left out of this comparison, and the functionals may differ more on those. These results aren't independent: the hybrid starts from r²SCAN's structures and spins and tries no other charge, and r²SCAN takes HSE06's band edges. The defect wasn't calculated in DD-RSH-CAM.", "Across a series of dopants on In's site in this crystal, r²SCAN and HSE06 mostly agree on the trend of the levels that both give as values. Among 13 dopants, 40 pairs of those levels have the same charges and lie at least 5% of the gap apart in some functional, and both put 38 of these pairs in the same order. That leaves out any level that one of them doesn't settle, on which they may agree less. On whether a dopant can turn positive, negative, both or neither anywhere in the gap, they agree for 12 of the 14 whose stable charges both give. DD-RSH-CAM has too few of those levels to be compared."]}, "run_times": {"this_property": ["Our DFT code, r²SCAN single point (40 atoms, 3×3×3 k-mesh): 7 s on 4 vCPUs (AMD EPYC).", "Our DFT code, HSE06 single point with band energies (40 atoms, 3×3×3 k-mesh, bands at 4 k-points): 1.7 min on 32 vCPUs (AMD EPYC).", "Our DFT code, r²SCAN single point with band energies (40 atoms, 32 k-points, bands at 4 k-points): 18 s on 4 vCPUs (AMD EPYC).", "Our DFT code, r²SCAN DFPT Γ-point phonons, permittivity and Born charges with their ground state (40 atoms, 3×3×3 k-mesh, further k-points of its own for the field's response): 2.6 min on 16 vCPUs (AMD EPYC).", "pydefect, finite-size charge corrections, 80 runs: 2 to 6 s each on 4 vCPUs, summing to 4.7 min.", "Its runs, timed or not, include those on the perfect crystal, and any on an element, but not those behind its hull of competing phases."]}}